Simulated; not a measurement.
{"property": "core-level binding energies and their shifts (XPS)", "molecule": "EtCOOH", "molecule_name": "propionic acid", "structure_from": "One conformer of a single free molecule, which r²SCAN+rVV10 in our DFT code relaxed from the learned potential OrbMol's. Some such vapours are largely dimers, and some of these compounds may never have been made.", "series": ["Core levels of the carboxylic acids, RCOOH, as free molecules, changing the group R", "Core levels of ethyl compounds, EtX, as free molecules, changing the head group X"], "definition": "A binding energy is the energy that takes one electron out of that atom's core shell, with the other electrons relaxed and the nuclei held, as in the main line of an X-ray photoelectron spectrum (XPS). It counts from the vacuum level. A shift is this line less the other, so that a positive one is a higher binding energy. Its initial-state part is the change in the depth of the shell's Kohn–Sham level without a hole, and its final-state part is the rest, which is negative where the hole is better screened. Satellites, multiplets and vibrations are left out.", "method": "Plane-wave PAW DFT in VASP 6.6.1, in r²SCAN, HSE06, RPBE and PBEsol, all on that one structure, with a cutoff of 450 eV, real-space projectors, Gaussian smearing of 0.05 eV and a cube 16 Å wide, with the Coulomb kernel cut off. The PAW files are C, O and H. Each energy is the difference of two self-consistent total energies, with and without the hole (ΔSCF). The hole is spherical and has no spin, and the rest of the core is frozen. The runs have no spin. The electron leaves the molecule. With a hole the bands' fillings are held, with few or no empty bands, so VASP's warnings of too few bands and of their order are expected. The energy is minimised until a step gains under 3 meV, or for at most 40 steps (twice, if those still gain over 30), in PBEsol from the ground state's orbitals, and then in each other functional from the last one's. That aims at the state which grows out of the ground state, though where the hole pulls an empty level down, electrons can drift into it. Charges are Bader's, from critic2, and count the hole's own. They're only a rough guide to a shift, since a hole makes its atom's basin swell, and the border between two atoms of one element moves easily.", "scale": "The calculation gives only differences, so each functional is made to match one measured line of each element, which no shift depends on: C 1s at 290.84 eV in CH4 gas (as given by Wang and Chong, 2025); O 1s at 539.9 eV in H2O gas (as given by Ozaki et al., 2016).", "known_errors": "Our lab check was on free molecules. r²SCAN missed 90 measured shifts between two gases or two atoms of one by 0.14 eV on average, or 7% of their mean size (HSE06 by 0.16 eV, RPBE by 0.21 eV and PBEsol by 0.17 eV), and by 0.8 at most, and had the right sign in 86 of the 86 of 0.2 eV or more. That met our own marks. On the molecules by which we chose the PAW files, r²SCAN's shifts differed on average from those of all-electron PySCF, whose whole core relaxes, by 0.05 eV for C (1%; 10 molecules; 0.03 eV in the final-state part alone) and 0.03 eV for O (2%; 8 molecules; 0.05 eV in the final-state part alone). A line also depends on its structure: bonds 0.02 Å shorter moved one molecule's Hf 4f by 0.22 eV.", "second_code": "PySCF repeated the shifts on the same structures, also with a spherical hole that has no spin, but always in the line's own shell, and with the whole core relaxed. Its r²SCAN has all electrons, scalar relativity (X2C), and Dyall's triple-zeta basis, with its core functions on the hole's atom. That missed 84 of our check's measured shifts by 0.14 eV on average, or 7%, where VASP's r²SCAN missed them by 0.13. Its CCSD(T) correlates the valence of a Hartree–Fock state, in which our own script holds the hole as a fixed potential. It has no relativity, and def2-TZVP, which is uncontracted on the hole's atom. That missed 59 of our check's measured shifts by 0.07 eV on average, or 3%, where VASP's r²SCAN missed them by 0.10.", "lines": [{"line": "C 1s", "atom": "C1", "which_is": "C bonded to 3 H and C", "atoms_like_it_with_itself": 1, "bond_lengths_ang": {"H": [1.09, 1.09, 1.09], "C": [1.52]}, "binding_energy_eV": {"r²SCAN": 290.94, "HSE06": 290.96, "RPBE": 290.88, "PBEsol": 290.95}, "shifts": [{"from": "free CH4's C bonded to 4 H", "eV": {"r²SCAN": 0.1, "HSE06": 0.11, "RPBE": 0.04, "PBEsol": 0.11}, "initial-state_part_in_r²SCAN_eV": 0.51, "final-state_part_in_r²SCAN_eV": -0.41}], "that_shift_in_PySCF": {"eV": {"r²SCAN": 0.08, "CCSD(T)": 0.09}}, "in_r²SCAN": {"bader_charge_without_and_with_the_hole_e": [0.05, -1.12]}}, {"line": "C 1s", "atom": "C2", "which_is": "C bonded to 2 H and 2 C", "atoms_like_it_with_itself": 1, "bond_lengths_ang": {"H": [1.09, 1.09], "C": [1.5, 1.52]}, "binding_energy_eV": {"r²SCAN": 291.43, "HSE06": 291.48, "RPBE": 291.35, "PBEsol": 291.46}, "shifts": [{"from": "free CH4's C bonded to 4 H", "eV": {"r²SCAN": 0.59, "HSE06": 0.64, "RPBE": 0.5, "PBEsol": 0.62}, "initial-state_part_in_r²SCAN_eV": 1.19, "final-state_part_in_r²SCAN_eV": -0.6}], "that_shift_in_PySCF": {"eV": {"r²SCAN": 0.57, "CCSD(T)": 0.55}}, "in_r²SCAN": {"bader_charge_without_and_with_the_hole_e": [0.0, -1.08]}}, {"line": "C 1s", "atom": "C3", "which_is": "C bonded to 2 O and C", "atoms_like_it_with_itself": 1, "bond_lengths_ang": {"O": [1.2, 1.36], "C": [1.5]}, "binding_energy_eV": {"r²SCAN": 294.97, "HSE06": 295.2, "RPBE": 294.68, "PBEsol": 294.87}, "shifts": [{"from": "free CH4's C bonded to 4 H", "eV": {"r²SCAN": 4.13, "HSE06": 4.36, "RPBE": 3.83, "PBEsol": 4.03}, "initial-state_part_in_r²SCAN_eV": 4.26, "final-state_part_in_r²SCAN_eV": -0.13}], "that_shift_in_PySCF": {"eV": {"r²SCAN": 4.08, "CCSD(T)": 4.33}}, "in_r²SCAN": {"bader_charge_without_and_with_the_hole_e": [1.58, 0.5]}}, {"line": "O 1s", "atom": "O4", "which_is": "O bonded to C", "atoms_like_it_with_itself": 1, "bond_lengths_ang": {"C": [1.2]}, "binding_energy_eV": {"r²SCAN": 538.06, "HSE06": 538.06, "RPBE": 537.95, "PBEsol": 538.13}, "shifts": [{"from": "free H2O's O bonded to 2 H", "eV": {"r²SCAN": -1.84, "HSE06": -1.84, "RPBE": -1.95, "PBEsol": -1.77}, "initial-state_part_in_r²SCAN_eV": -0.34, "final-state_part_in_r²SCAN_eV": -1.5}], "that_shift_in_PySCF": {"eV": {"r²SCAN": -1.86, "CCSD(T)": -1.65}}, "in_r²SCAN": {"bader_charge_without_and_with_the_hole_e": [-1.2, -0.66]}}, {"line": "O 1s", "atom": "O5", "which_is": "O bonded to H and C", "atoms_like_it_with_itself": 1, "bond_lengths_ang": {"H": [0.97], "C": [1.36]}, "binding_energy_eV": {"r²SCAN": 540.01, "HSE06": 540.02, "RPBE": 539.88, "PBEsol": 540.01}, "shifts": [{"from": "free H2O's O bonded to 2 H", "eV": {"r²SCAN": 0.11, "HSE06": 0.12, "RPBE": -0.02, "PBEsol": 0.11}, "initial-state_part_in_r²SCAN_eV": 1.25, "final-state_part_in_r²SCAN_eV": -1.14}], "that_shift_in_PySCF": {"eV": {"r²SCAN": 0.13, "CCSD(T)": 0.21}}, "in_r²SCAN": {"bader_charge_without_and_with_the_hole_e": [-1.21, -0.71]}}], "agreement_of_the_functionals": {"shifts_whose_sign_they_agree_on": 3, "shifts_whose_sign_they_disagree_on": 0, "other_shifts_within_0.1_eV_of_zero_in_one_or_more": 2, "their_mean_span": "0.21 eV, or 15% of the shifts' mean size"}, "structure": {"about": "In Å. The atoms with lines are numbered.", "atoms": ["C1 0.00 0.00 0.00", "C2 0.99 1.08 -0.39", "C3 2.41 0.60 -0.36", "O4 2.79 -0.50 -0.06", "O5 3.28 1.59 -0.71", "H -1.02 0.38 -0.04", "H 0.07 -0.86 -0.67", "H 0.20 -0.36 1.01", "H 0.80 1.46 -1.40", "H 0.92 1.95 0.26", "H 4.16 1.20 -0.66"]}, "run_times": ["a molecule's ground state and core hole in PySCF, in r²SCAN, 5 runs (11 atoms): 84 to 116 s each on 16 vCPUs (AMD EPYC).", "a molecule's ground state and core hole in PySCF, in CCSD(T), 5 runs (11 atoms): 366 to 467 s each on 16 vCPUs (AMD EPYC, Intel Xeon)."]}